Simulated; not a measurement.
{"formula": "K3AmO4", "space_group": "P2/c", "property": "refractive index and optical absorption", "method": {"name": "r²SCAN by independent particles, moved to HSE06's gap, without excitons, local fields, phonons or spin–orbit coupling", "program": "dft", "known_error": "We have no test on magnets, and in our tests on 54 other crystals with direct gaps over 1.2 eV, it missed the refractive index measured below the gap by 3% on average."}, "notes": ["Spin–orbit coupling, which is left out, splits a partly filled f shell, and may change the gap and this spectrum markedly.", "The onsets share the error of HSE06's gap. We have no test on such magnets, and in our tests on four magnetic dioxides of actinides HSE06 missed the measured gap by 0.3 eV on average.", "Coordinates of k are in the reciprocal axes of the conventional cell.", "The remaining notes are on the crystal's structure and ground state.", "Nearly all the compounds of Am from which the hull is built are copies of like elements' compounds, so a missing competing phase is likelier than usual.", "A partly filled 5f shell has several states in r²SCAN, and a calculation can end in one that is up to 0.1 eV per atom above the lowest, with another gap and another ranking of the magnetic orders. In our tests against measurement, r²SCAN bound trivalent americium too weakly, by about 0.8 eV for each Am atom, and tetravalent by 0.4. So it can make americium divalent where it really isn't.", "r²SCAN puts the filled 5f levels of americium too high and the empty ones too low, so the real gap may be much wider than r²SCAN's, as it was by 1.5 to 2 eV in our tests of three dioxides.", "r²SCAN can choose the wrong magnetic order, or give one to a crystal that really has none."], "caution": "Some of these results are doubtful; see the notes after them.", "values": {"refractive_index_at_long_wavelengths": 1.99, "electronic_permittivity": 3.94, "refractive_index_at_589_nm": 2.32, "refractive_index_at_589_nm_by_polarisation": {"perpendicular to the bc plane": 1.9, "along b": 2.2, "along c": 2.76}, "birefringence_at_long_wavelengths": 0.317, "birefringence_at_589_nm": 0.861, "abbe_number": null, "onset_of_direct_absorption_at_1_per_μm_eV": 2.29, "onset_above_band_gap_eV": 0.21, "onset_of_direct_absorption_at_10_per_μm_eV": 2.3, "direct_absorption_at_589_nm_per_μm": 0, "efficiency_of_an_ideal_solar_cell_0.5_μm_thick_by_direct_absorption_percent": 14.8}, "structure": {"cell": {"a": 6.525, "b": 7.412, "c": 6.172, "beta": 109.32}, "sites": [["K", "2e", 0, 0.1205, 0.25], ["K", "2e", 0, 0.6302, 0.25], ["K", "2f", 0.5, 0.3858, 0.25], ["Am", "2f", 0.5, 0.886, 0.25], ["O", "4g", 0.2937, 0.3102, 0.5619], ["O", "4g", 0.3174, 0.09, 0.0062]], "relaxed_in": "r²SCAN", "starting_structure": "a guess, made by putting other elements into another crystal's structure, with its cell estimated from like compounds, by learned potentials and a fit to DFT's volumes"}, "ground_state": {"method": "r²SCAN", "program": "dft", "energy_above_hull_meV_per_atom": 0, "magnetic_order": "ferromagnetic", "kind_of_order_is_decided_in_this_method": false}, "notes_on_the_results": {"notes": ["Every transition is moved up by 1.64 eV, which makes the least direct gap 2.29 eV, as in HSE06. The band gap in HSE06 is 2.07 eV, and without phonons nothing is absorbed between the two.", "The transition across r²SCAN's least direct gap, at the zone-boundary point k = (0.5, 0.5, 0), is weak: its Kane energy 2|p|²/m is 0.08 eV, as a mean over polarisations. No transition at that point up to 3.0 eV higher has a mean Kane energy of 1 eV. But absorption is strong just above that gap, so the transition across the least direct gap doesn't describe the edge.", "The polarisations' onsets lie close together: their spread, from where one reaches 1 per μm to where all do, is 0.08 eV.", "Up to 9 eV, the mean ε₂, smoothed by 0.1 eV, has 5 peaks, of which the lowest in energy and the most prominent are 3.2 at 2.4 eV, 1.7 at 3.4 eV, 4.1 at 6.6 eV and 2.3 at 7.8 eV.", "The mean index doesn't rise from 656 nm to 486, where it is 2.17 and 1.83, so it has no Abbe number.", "Sunlight (AM1.5G) offers 13.0 mA/cm² above the band gap of 2.07 eV, of which a film 500 nm thick on a mirror, with no reflection at its front, absorbs 9.1 by direct transitions. With only the radiative loss of a perfect absorber with that gap, a film's efficiency would be 14.8%. That is as uncertain as the absorption near the edge.", "The shift exceeds the gap that it corrects, so the strength of the absorption near the edge is uncertain. Where that absorption is strong, the index is uncertain too, even at long wavelengths. In a magnet one shift for all transitions is crude, and those within an ion's own shell, which colour many such crystals, are missing. With Am, spin–orbit coupling could lower the edge by anything from almost nothing to about 1.2 eV, and no value from this spectrum is corrected for that. If p, d or f levels of Am form a band edge, spin–orbit coupling mixes them, which can brighten a weak or forbidden transition, though not one that parity forbids. r²SCAN misplaces the f levels of Am, so the transitions from or to them are unreliable.", "The remaining notes are on the crystal's structure and ground state.", "The ground state's moments on americium are the spins alone, without the orbital moments that spin–orbit coupling brings. The real moments on americium, and their order, may be quite different, or they may vanish.", "The magnetic order is undecided, since the lowest states are too close to rank with confidence."]}, "run_times": {"this_property": ["HSE06 single point with band energies (16 atoms, 36 k-points, bands at 7 k-points, spin-polarised): 7.6 min on 16 vCPUs (Intel Xeon).", "PBEsol+U single point, 2 runs (16 atoms, 8 k-points, spin-polarised): 30 to 37 s each on 4 vCPUs (Intel Xeon).", "PBEsol+U search for the lowest filling of the orbitals (16 atoms, 8 k-points, spin-polarised, light settings): 78 s on 4 vCPUs (Intel Xeon).", "HSE06 single point (16 atoms, 36 k-points, spin-polarised): 2.8 min on 16 vCPUs (Intel Xeon).", "r²SCAN single point with independent-particle optics, 2 runs (16 atoms, 144 k-points, spin-polarised): 50 s (1 k-point for the optics, 46 empty bands) and 33 min (81 empty bands, k·p interpolation between the k-points) on 16 vCPUs (Intel Xeon).", "Together these used 12 vCPU-hours."]}}